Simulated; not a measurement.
{"formula": "Pd6AuTe", "space_group": "Fm-3m", "property": "plasma frequency and Fermi velocity", "method": {"name": "r²SCAN", "program": "The DFT code and BoltzTraP2 26.3.1", "known_error": "In our tests on 28 metals, its plasma frequencies missed the measured ones by 13% in the median and were mostly too high, most of all in the magnets Fe and FeSn, at 1.7 and 2.6 times the measured."}, "notes": ["BoltzTraP2 interpolated the bands from 364 irreducible k-points. The sums over the Fermi surface are at 300 K, without spin–orbit coupling. The plasma frequency is Drude's, unscreened. All electrons are taken to have one mean free path λ, which isn't calculated. Correlations that make electrons heavier are left out."], "values": {"plasma_frequency_eV": 3.51, "rms_fermi_velocity_1e5_m_per_s": 2.9, "resistivity_times_mean_free_path_1e-16_ohm_m2": 13.0}, "structure": {"cell": {"a": 8.003}, "sites": [["Pd", "24d", 0, 0.25, 0.25], ["Au", "4a", 0, 0, 0], ["Te", "4b", 0.5, 0.5, 0.5]], "relaxed_in": "r²SCAN", "starting_structure": "a calculated one, made by putting other elements into a structure from the Materials Project or the Crystallography Open Database and relaxing it with the learned potential PET-OMat"}, "ground_state": {"method": "r²SCAN", "program": "dft", "energy_above_hull_meV_per_atom": 34, "magnetic_order": "none"}, "notes_on_the_results": {"notes": ["On their own k-mesh, these sums have 0.89 states per eV and atom at the Fermi level."]}, "run_times": {"this_property": ["r²SCAN single point with band energies, 3 runs (8 atoms, 7×7×7 k-mesh): from 11 s (bands at 29 k-points) to 22 s (bands at 145 k-points) on 4 vCPUs (AMD EPYC), summing to 47 s.", "r²SCAN single point with band energies, 4 runs (8 atoms, 7×7×7 k-mesh): from 8 s (bands at 364 k-points) to 12 s (bands at 320 k-points) on 16 vCPUs (AMD EPYC), summing to 40 s.", "BoltzTraP2, band interpolation and Boltzmann transport, 4 runs (8 atoms): from 5 s (7 bands, 29 irreducible k-points) to 13 s (8 bands, 364 irreducible k-points) on 4 vCPUs (Intel Xeon), summing to 34 s.", "Together these used 16 vCPU-minutes."]}}